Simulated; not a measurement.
{"formula": "ZrNi3Zn2", "space_group": "P-3m1", "property": "electric field gradients and quadrupole couplings", "method": {"name": "r²SCAN", "program": "our DFT code", "known_error": "In our tests on 74 crystals, none a known magnet or with a U, 83 quadrupole couplings lay typically 10% from the measured ones, but small ones can be far off, and in four salts with nearly degenerate d orbitals Fe's Mössbauer splittings were mostly 1.6 to 3 times too large."}, "notes": ["The gradients are for atoms at rest. Vzz is the tensor's principal value of largest size. A coupling is the size of eQVzz/h, for the isotope's tabulated quadrupole moment Q (Stone, IAEA, INDC(NDS)-0833, 2021). A site's number counts its element's sites in the structure's order.", "The gradients are those of the magnetic state, whose order, uneven filling of the orbitals or slight distortion can give a site a gradient or an asymmetry that the structure's symmetry forbids. Where it makes a site's atoms differ, the largest is given. An NQR line leaves out the hyperfine field of that order, which would split it."], "caution": "Some of these results are doubtful; see the notes after them.", "values": {"sites": {"Zr": {"Vzz_1e21_V_per_m2": -1.04, "asymmetry": 0.0, "isotope": "91Zr", "quadrupole_coupling_size_MHz": 4.42, "highest_NQR_line_MHz": 1.33}, "Ni1": {"Vzz_1e21_V_per_m2": -0.88, "asymmetry": 0.0, "isotope": "61Ni", "quadrupole_coupling_size_MHz": 3.46, "highest_NQR_line_MHz": 1.73}, "Ni2": {"Vzz_1e21_V_per_m2": 3.54, "asymmetry": 0.0, "isotope": "61Ni", "quadrupole_coupling_size_MHz": 13.9, "highest_NQR_line_MHz": 6.93}, "Ni3": {"Vzz_1e21_V_per_m2": -0.15, "asymmetry": 0.0, "isotope": "61Ni", "quadrupole_coupling_size_MHz": 0.606, "highest_NQR_line_MHz": 0.303}, "Zn1": {"Vzz_1e21_V_per_m2": 2.23, "asymmetry": 0.0, "Vzz_axis": "along c (towards a neighbouring Ni)", "isotope": "67Zn", "quadrupole_coupling_size_MHz": 6.59, "highest_NQR_line_MHz": 1.98}, "Zn2": {"Vzz_1e21_V_per_m2": -0.88, "asymmetry": 0.0, "Vzz_axis": "along c (towards a neighbouring Ni)", "isotope": "67Zn", "quadrupole_coupling_size_MHz": 2.58, "highest_NQR_line_MHz": 0.775}, "Zn3": {"Vzz_1e21_V_per_m2": 1.04, "asymmetry": 0.0, "Vzz_axis": "along c (towards a neighbouring Ni)", "isotope": "67Zn", "quadrupole_coupling_size_MHz": 3.06, "highest_NQR_line_MHz": 0.917}}}, "structure": {"cell": {"a": 4.187, "c": 10.384}, "sites": [["Zr", "2d", "1/3", "2/3", 0.1731], ["Ni", "2c", 0, 0, 0.2702], ["Ni", "2d", "1/3", "2/3", 0.4236], ["Ni", "2d", "1/3", "2/3", 0.9207], ["Zn", "1a", 0, 0, 0], ["Zn", "1b", 0, 0, 0.5], ["Zn", "2d", "1/3", "2/3", 0.6619]], "relaxed_in": "r²SCAN", "starting_structure": "a guess, made by putting other elements into a known structure and scaling its cell"}, "ground_state": {"method": "r²SCAN", "program": "our DFT code", "energy_above_hull_meV_per_atom": 61, "magnetic_order": "ferrimagnetic", "kind_of_order_is_decided_in_this_method": false}, "notes_on_the_results": {"notes": ["The gradient at Ni1, Ni2 and Ni3 is less sure than the known error says. In our repeats of gradients over 0.3 × 10²¹ V/m² that passed our other checks, our DFT code's and VASP's sizes differed by over a quarter at 17 of 48 sites of Ni and 12 of 44 of Ir, against 4% of all others.", "At Zr, Ni1, Ni2 and Ni3, a coarser mesh of k-points may change the gradient by up to a quarter, or by 0.04 × 10²¹ V/m² where it is small.", "The remaining notes are on the crystal's structure and ground state.", "DFT often gives a metal weak moments that the real one lacks, so this one's may not be real."]}, "run_times": {"this_property": ["Our DFT code, r²SCAN single point with electric field gradients, 2 runs (12 atoms, spin-polarised): 19 s (576 k-points) and 1.9 min (1,125 k-points) on 16 vCPUs."]}}